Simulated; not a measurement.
{"formula": "Fe3Al", "space_group": "Pm-3m", "property": "surface energy and work function", "of": {"face": "(1 1 0)", "termination": "half a plane of Fe, with FeAl at 1.29 Å beneath it as cut"}, "method": {"name": "r²SCAN on a slab", "program": "dft", "known_error": "In our r²SCAN tests on four faces of Fe and Ni, work functions were 0.25 to 1.0 eV too low, and Fe's mean surface energy matched measurement; other magnets' are untested."}, "notes": ["The slab was started in the crystal's magnetic order, and no other was tried at the face.", "The surface stress is rough: in our test on one face of a metal, it went from 0.8 to 1.9 N/m with the mesh and the thickness.", "The moments are sizes, for each element's outermost atoms, however deep those lie. Each is within a sphere whose radius is about 0.4 of its atom's shortest bond, so a change in that bond at the face changes the value by that alone.", "The cut leaves half of one plane on each side, and a face that ends in a whole plane can have very different values.", "The cut breaks 32.0 Fe–Al (2.58 Å) and 32.0 Fe–Fe (2.58 Å) bonds per nm², for the two new faces together.", "The slab is bare and stoichiometric. A learned potential (PET-OMat) chose its cut and starting positions, from which r²SCAN relaxed it. A reconstruction may have been missed, and no other thickness was tried.", "The remaining notes are on the crystal's structure and ground state.", "r²SCAN puts the magnetic metals Cr, Fe and Co too low in energy beside many of their compounds, so one that has been made can seem unstable, most of all where that element is among its competing phases.", "r²SCAN can give a metal moments that are too large, or that the real one lacks, and can choose the wrong order."], "caution": "The crystal's structure or ground state is in some doubt; see the notes after the results.", "structure": {"cell": {"a": 3.643}, "sites": [["Fe", "3c", 0, 0.5, 0.5], ["Al", "1a", 0, 0, 0]], "relaxed_in": "r²SCAN", "starting_structure": "a calculated one from the Open Quantum Materials Database", "slab": {"atoms": 32, "thickness_A": 10.3, "surface_cell": {"a": 5.15, "b": 7.29, "gamma": 90.0}}}, "values": {"surface_energy_J_per_m2": 2.44, "work_function_eV": 4.17, "tensile_surface_stress_averaged_over_directions_N_per_m": 2.1, "outer_atoms_move_out_from_slab_middle_A": {"Fe": -0.17}, "moment_within_spheres_of_topmost_atoms_μB": {"Fe": 2.91}, "their_moment_within_spheres_in_the_crystal_μB": {"Fe": 2.58}}, "ground_state": {"method": "r²SCAN", "program": "dft", "energy_above_hull_meV_per_atom": 12, "magnetic_order": "ferromagnetic"}, "notes_on_the_results": {"notes": ["Another cut of this face gives 2.47 J/m², as the mean of its two sides.", "The remaining notes are on the crystal's structure and ground state.", "The crystal lies 12 meV per atom above another structure of this formula, one from our own calculations in space group R-3m."]}, "run_times": {"this_property": ["The learned potential PET-OMat, first guess at the structure, which DFT may not use (4 atoms): 12 s on 4 vCPUs (AMD EPYC).", "The learned potential PET-OMat, screening and relaxations of candidate slabs, 3 runs (at most 96 atoms): from 28 s (1 face) to 2.1 min (8 faces) on 16 vCPUs (AMD EPYC), summing to 3.0 min.", "r²SCAN relaxation in a fixed cell, 4 runs (spin-polarised, cell with vacuum): from 14 s (20 atoms, 49 k-points, 4 steps) to 44 s (32 atoms, 35 k-points, 5 steps) on 16 vCPUs (AMD EPYC), summing to 1.8 min.", "r²SCAN single point, 5 runs (spin-polarised): from 17 s (20 atoms, 121 k-points, cell with vacuum) to 73 s (32 atoms, 88 k-points, cell with vacuum) on 16 vCPUs (AMD EPYC), summing to 3.1 min.", "r²SCAN single point, 3 runs (4 atoms, spin-polarised): from 24 s (4,050 k-points) to 64 s (4,290 k-points) on 4 vCPUs (AMD EPYC), summing to 2.4 min.", "Together these used 2.3 vCPU-hours.", "These runs were for 4 cuts of its faces together."]}}